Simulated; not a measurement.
{"formula": "HfAg3Zn12", "space_group": "P4/mmm", "property": "optical response and colour of a metal", "method": {"name": "r²SCAN", "program": "dft", "known_error": "In our tests on 21 metals, its reflectance near 633 nm missed the measured one by 4 percentage points in the median, but by 19 to 28 in copper, TiN and AuAl₂, and in an earlier test by 38 in VN."}, "notes": ["The spectrum is that of independent particles, without local fields or spin–orbit coupling. The free electrons' damping isn't calculated, but taken as 0.1 eV. The transitions between bands are smeared by 0.1 eV, and their lifetimes, which would smooth peaks and dips, are left out.", "A reflectance is a flat surface's at normal incidence, and the colour is that of its mirror reflection in daylight. They and ε are means over polarisations. The film is free-standing and has that mean ε, and the sunlight is AM1.5G. The sphere is far smaller than the wavelength, and a value for a range is a mean over photon energy. The dip is the lowest clear local minimum from 390 to 750 nm, and its place is only rough.", "The lowest plasmon is taken as the first energy at which ε₁ rises through zero with an ε₂ under 2, or under 5 if that zero is sharp. The strongest peak of energy loss can lie far higher. Over 8 eV ε₁ often grazes zero, so the plasmon can be many eV wide, and another zero could have counted. Its energy hasn't been tested against measurement."], "structure": {"cell": {"a": 4.083, "c": 14.535}, "sites": [["Hf", "1a", 0, 0, 0], ["Ag", "1b", 0, 0, 0.5], ["Ag", "2g", 0, 0, 0.2511], ["Zn", "1c", 0.5, 0.5, 0], ["Zn", "1d", 0.5, 0.5, 0.5], ["Zn", "2h", 0.5, 0.5, 0.26], ["Zn", "4i", 0, 0.5, 0.1316], ["Zn", "4i", 0, 0.5, 0.3774]], "relaxed_in": "r²SCAN", "starting_structure": "a calculated one from the Alexandria database"}, "values": {"unscreened_plasma_energy_of_free_electrons_eV": 5.77, "least_unscreened_plasma_energy_over_polarisations_eV": 3.59, "polarisation_of_plasmon_and_onset": "across c", "lowest_plasmon_eV": 12.31, "interband_onset_eV": null, "reflectance_percent": {"450 nm": 71, "550 nm": 70, "633 nm": 69, "650 nm": 71}, "permittivity_at_633_nm": {"ε1": -15, "ε2": 26}, "dip_in_reflectance": {"wavelength_nm": 400, "reflectance_percent": 65}, "interband_ε2": {"0.5 eV": 96, "0.75 eV": 68, "1 eV": 52, "1.25 eV": 55, "1.5 eV": 41, "2 eV": 25, "3 eV": 12, "5 eV": 3.9}, "plasmonic_quality_−ε1/ε2_at_633_nm": 0.6, "colour_CIELAB": {"L*": 87, "a*": -1, "b*": -1, "C*": 1}, "sunlight_absorbed_by_an_opaque_piece_percent": 26, "daylight_through_a_10_nm_film_percent": 15, "width_of_hyperbolic_range_eV": 0.0, "absorption_of_a_small_sphere_in_water_um2_per_um3": {"400 to 700 nm": 11, "700 to 1350 nm": 2.8}, "mean_interband_ε2_from_800_to_2500_nm": 59}, "ground_state": {"method": "r²SCAN", "program": "dft", "energy_above_hull_meV_per_atom": 51, "magnetic_order": "none"}, "notes_on_the_results": {"notes": ["The free electrons' plasma energy is 5.77 eV (6.6 across c and 3.6 along c). The plasmon is given for light polarised across c, where the crystal conducts best. With the transitions between bands, the lowest plasmon lies at 12.31 eV, where that polarisation's ε₁ rises through zero and ε₂, with the free electrons' part, is 1.0.", "For light polarised across c, the ε₂ of the transitions between bands is already over 1 at 0.3 eV, the lowest energy that is looked at, so no onset is given. A clear window, in which it stays under 1 just above the plasmon, is looked for only where the plasmon lies under 5 eV.", "At 633 nm, depending on the polarisation, it reflects 67% across c and 75% along c, a contrast of 8 points.", "The absorption of a small sphere of it in water has no strong, clear peak between 0.5 and 5 eV, but rises to 134 μm² per μm³ by 5 eV. The sphere's plasmon needs ε₁ near −3.5 and a small ε₂.", "From 0.78 eV to 1.19 eV, ε₁ is negative for one polarisation and positive for another. But to count as hyperbolic it has to be larger in size than ε₂ in both, and no such range is 0.05 eV wide. Within that stretch it comes nearest at 1.04 eV, where ε is −37 + 43i across c and 20 + 81i along c."]}, "run_times": {"this_property": ["r²SCAN single point with independent-particle optics (16 atoms, 256 k-points, 128-point k-mesh for the optics, 196 bands, k·p interpolation between the k-points): 2.4 min on 4 vCPUs (Intel Xeon)."]}}